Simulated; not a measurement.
{"formula": "K2Cu2MnCl6", "space_group": "C2/m", "property": "magnetic ordering temperature, exchange couplings and magnons", "method": {"name": "r²SCAN+U+rVV10 (U = 1.7 eV on Mn) fit to collinear orders' energies, with a classical Monte Carlo", "program": "The DFT code and UppASD 6.0.2", "known_error": "On oxides and fluorides with a U it was mostly too low, and came within a quarter of the measured ordering temperature for 7 of 9 in our first test but only 1 of 11 in a second, where it gave 0.1 to 2 times the measured one, and it was far too high for a ferromagnetic iodide."}, "notes": ["These values belong to the calculated collinear order, which may well not be the real one, and another order would have others.", "The couplings are from the energies of collinear orders, with the relaxed crystal held. 10 runs were made, in cells of up to 22 atoms. The k-meshes have 24 points.", "The Curie–Weiss temperature is much rougher than an ordering temperature, and can have the wrong sign where couplings compete.", "A coupling's neighbours are the number of such pairs that an atom of its first site has, on average.", "With the same couplings, quantum spins S would have mean-field and Curie–Weiss temperatures (S + 1)/S times as large as these classical ones.", "With a U the couplings and magnons may still be too strong. Classical spins order too low, which can hide that in the temperature.", "The remaining notes are on the crystal's structure and ground state.", "r²SCAN binds monovalent Cu in halides too weakly against divalent Cu and the metal, by 0.3 to 0.5 eV for each Cu atom in our tests against measurement. So it makes the real CuCl, CuBr and CuI unstable, and halides with less Cu too stable.", "In our tests on five chlorides and bromides, the gap in r²SCAN with a U was up to 1.5 eV too narrow.", "r²SCAN+U+rVV10 can choose the wrong magnetic order, or give one to a crystal that really has none."], "caution": "Some of these results are doubtful; see the notes after them.", "values": {"neel_temperature_K": 3.9, "mean_field_temperature_K": 9.8, "curie_weiss_temperature_K": -15, "model_keeps_the_order": null, "magnon_bandwidth_meV": null, "mean_spins_with_what_they_induce_μB": {"Mn": 5.0}, "chief_couplings": [{"pair": "Mn–Mn", "distance_Å": 7.08, "neighbours": 2, "spins": "opposed", "J_meV": -0.83}, {"pair": "Mn–Mn", "distance_Å": 7.12, "neighbours": 2, "spins": "opposed", "J_meV": -0.44}, {"pair": "Mn–Mn", "distance_Å": 7.12, "neighbours": 4, "spins": "half opposed", "J_meV": -0.11}, {"pair": "Mn–Mn", "distance_Å": 7.46, "neighbours": 4, "spins": "half opposed", "J_meV": -0.22}]}, "structure": {"cell": {"a": 12.369, "b": 7.076, "c": 7.114, "beta": 121.31}, "sites": [["K", "4i", 0.2341, 0, 0.7043], ["Cu", "4i", 0.4438, 0, 0.2867], ["Mn", "2a", 0, 0, 0], ["Cl", "4i", 0.2364, 0, 0.1413], ["Cl", "8j", 0.0501, 0.2427, 0.2943]], "relaxed_in": "r²SCAN+U+rVV10 (U = 1.7 eV on Mn)", "starting_structure": "a calculated one from the Alexandria database"}, "ground_state": {"method": "r²SCAN+U+rVV10", "program": "dft", "energy_above_hull_meV_per_atom": 50, "magnetic_order": "antiferromagnetic"}, "notes_on_the_results": {"notes": ["They are fitted to E = −Σ J e·e over pairs of unit vectors, so a positive J favours parallel spins. There are 4 couplings, out to 7.5 Å, which take in those of longer bonds. The fit misses the energies by 0.05 meV per spin, where those energies span 3.2 meV per spin. So large a misfit could hide weak couplings that matter, so the results are rough.", "All of one atom's couplings add up to: Mn +2.54 meV. In such a sum each counts as positive where it favours this order. In the model, parallel spins lie 3.2 meV per spin above this order, with the structure held.", "Cooled in UppASD, the model ends in a spiral or canted state, under 0.01 meV per spin below this order. That gain is 0.3% of the cooled state's energy. In that state the Mn–Mn pairs at 7.12 Å that are opposed in this order have a mean cosine of −0.70, and the Mn–Mn pairs at 7.46 Å that are parallel in this order have a mean cosine of +0.31. The gain is under twice what the fit misses its own energies by, so it doesn't show which state is really lower.", "In a classical Monte Carlo (UppASD) the cooled state orders at 3.9 K, against 9.8 K in mean field. That state isn't the collinear order that was calculated, but is nearly level with it and has no net moment either, so its temperatures are taken for the crystal's. In one direction its order has next to no stiffness, since its layers or chains are hardly coupled or since couplings cancel, and a lone layer or chain of such spins never quite orders. So the Monte Carlo's figure is only an estimate: the temperature at which the order spreads across the finite sample that was simulated, or across one of its layers. Whether and where the real crystal orders would depend on its anisotropy and on quantum fluctuations, which are left out."]}, "run_times": {"this_property": ["r²SCAN+U+rVV10 single point, 10 runs (22 atoms, 24 k-points, spin-polarised): 5 to 31 s each on 16 vCPUs, summing to 2.2 min.", "UppASD, classical Heisenberg Monte Carlo temperature scan with the model's ground state and spin waves (2 spins and 12 couplings per cell, supercells of some thousands of spins): 61 s on 16 vCPUs (AMD EPYC).", "Together these used 51 vCPU-minutes."]}}